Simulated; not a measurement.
{"formula": "TlBiMnCl6", "space_group": "P-31c", "property": "effective masses", "method": {"name": "r²SCAN+U+rVV10 without spin–orbit coupling or phonons, as the bare bands' conductivity masses, averaged over each edge's carriers at 300 K", "program": "The DFT code and BoltzTraP2 26.3.1", "known_error": "We have no test on magnets, whose masses depend strongly on the functional and the U."}, "notes": ["A carrier's mass is the harmonic mean over directions.", "The distance to the next band is the least at one k-point, among the states within 0.1 eV of the edge.", "The masses are averaged over magnetic domains.", "Spin–orbit coupling on its heavy atoms can change the masses markedly.", "The moments are held in their order, which a real crystal may have lost at 300 K. Another order, even of nearly the same energy, can halve or double a heavy mass.", "These masses can depend strongly on the U, and with the same U two codes differed by a quarter in one of our tests. Real carriers in such a crystal may hop as small polarons, which are left out.", "The remaining notes are on the crystal's structure and ground state.", "In our tests on five chlorides and bromides, the gap in r²SCAN with a U was up to 1.5 eV too narrow.", "With spin–orbit coupling a gap in r²SCAN+U+rVV10 is usually too narrow, so it needn't be nearer the real one than the gap without.", "r²SCAN+U+rVV10 can choose the wrong magnetic order, or give one to a crystal that really has none."], "caution": "The crystal's structure or ground state is in some doubt; see the notes after the results.", "values": {"electron_mass_mₑ": 1.4, "electron_masses_by_direction_mₑ": {"in the ab plane": 1.3, "along c": 1.8}, "electron_density_of_states_mass_mₑ": 1.7, "effective_density_of_conduction_states_at_300_K_per_cm3": 5.4e+19, "distance_to_the_next_conduction_band_of_its_spin_eV": 0.0, "hole_mass_mₑ": 2.5, "hole_masses_by_direction_mₑ": {"in the ab plane": 3.1, "along c": 1.8}, "hole_density_of_states_mass_mₑ": 4.6, "effective_density_of_valence_states_at_300_K_per_cm3": 2.5e+20, "distance_to_the_next_valence_band_of_its_spin_eV": 0.0}, "structure": {"cell": {"a": 6.865, "c": 13.297}, "sites": [["Tl", "2b", 0, 0, 0], ["Bi", "2c", "1/3", "2/3", 0.25], ["Mn", "2d", "2/3", "1/3", 0.25], ["Cl", "12i", 0.0191, 0.3839, 0.637]], "relaxed_in": "r²SCAN+U+rVV10 (U = 1.7 eV on Mn)", "starting_structure": "a calculated one from the Alexandria database"}, "ground_state": {"method": "r²SCAN+U+rVV10", "program": "dft", "energy_above_hull_meV_per_atom": 29, "magnetic_order": "antiferromagnetic", "kind_of_order_is_decided_in_this_method": false}, "notes_on_the_results": {"notes": ["The magnetic cell is twice as large as the crystal's primitive cell. That folds the bands, so the next band can be the same one, brought from another wavevector.", "The remaining notes are on the crystal's structure and ground state.", "The magnetic order is undecided, since the lowest states are too close to rank with confidence.", "The gap depends on the order: in r²SCAN+U+rVV10 and on the same k-points, another state, with a net moment of 5.0 μB per formula unit, has a gap that is 0.20 eV narrower.", "The ground state's band edges weren't searched for again with spin–orbit coupling, so its gap with that may be too wide."]}, "run_times": {"this_property": ["r²SCAN+U+rVV10 single point with band energies, 10 runs (36 atoms, 54 k-points, spin-polarised): from 66 s (bands at 1 k-point) to 8.9 min (bands at 127 k-points) on 16 vCPUs (Intel Xeon), summing to 49 min.", "BoltzTraP2, band interpolation and Boltzmann transport (36 atoms, 32 bands, 453 irreducible k-points): 17 s on 4 vCPUs (Intel Xeon).", "Together these used 13 vCPU-hours."]}}